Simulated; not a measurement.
{"formula": "Ba3Ir2H12", "space_group": "P-3m1", "property": "Seebeck coefficient against doping and temperature", "of": {"carriers": "holes"}, "method": {"name": "Boltzmann equation at a constant relaxation time, on HSE06's bands with spin–orbit coupling, as our own script fitted them to its levels and r²SCAN's", "program": "The DFT code and BoltzTraP2 26.3.1", "known_error": "In our only tests with gaps over 1 eV in r²SCAN, on three oxides and TiCoSb, whose gaps reach 2.2 eV, it fell short of all 14 measured coefficients, typically by a third. Our checks add no k-points between the lines that a note describes, so a value can occasionally be off by several times what they show, above all where many bands cross near an edge, as in a supercell."}, "notes": ["Each mass is that of one parabolic band with as many holes and the same conductivity or Seebeck coefficient.", "The values without an axis are for grains of all orientations side by side.", "While one sign of carrier conducts, the coefficient depends on how the relaxation time changes with energy, and not on its length. The second set of values has scattering in proportion to the density of states, which in doped crystals missed measurements by more, nearly always falling short, and sometimes had the wrong sign.", "Doping only moves the Fermi level in the static crystal's bands, which is crude at 10²¹ per cm³. Phonon drag and polarons are left out, and whether the crystal can be so doped or so heated isn't calculated.", "The remaining notes are on the crystal's structure and ground state.", "The gap in r²SCAN is typically 20 to 30% too narrow, by our tests.", "With spin–orbit coupling a gap in r²SCAN is usually too narrow, so it needn't be nearer the real one than the gap without."], "caution": "Some of these results are doubtful; see the notes after them.", "values": {"net_doping_per_cm3": [1e+18, 1e+19, 1e+20, 1e+21], "seebeck_coefficient_microvolt_per_K": {"300 K": [800, 602, 404, 214], "600 K": [839, 641, 442, 242], "900 K": [851, 653, 454, 253]}, "seebeck_coefficient_with_scattering_by_density_of_states_microvolt_per_K": {"300 K": [726, 527, 330, 146], "600 K": [810, 611, 413, 216], "900 K": [846, 647, 449, 250]}, "seebeck_coefficient_by_axis_microvolt_per_K": {"a": {"300 K": [775, 576, 379, 186], "600 K": [823, 625, 426, 226], "900 K": [838, 640, 441, 240]}, "c": {"300 K": [841, 643, 445, 252], "600 K": [857, 658, 460, 258], "900 K": [864, 665, 467, 265]}}, "conductivity_over_relaxation_time_1e18_per_ohm_m_s": {"300 K": [0.0013, 0.013, 0.13, 1.2], "600 K": [0.00077, 0.0077, 0.077, 0.73], "900 K": [0.00056, 0.0056, 0.055, 0.53]}, "conductivity_over_relaxation_time_by_axis_1e18_per_ohm_m_s": {"a": {"300 K": [0.0012, 0.012, 0.12, 1.0], "600 K": [0.00061, 0.0061, 0.06, 0.56], "900 K": [0.00041, 0.0041, 0.041, 0.38]}, "c": {"300 K": [0.0015, 0.015, 0.15, 1.5], "600 K": [0.0011, 0.011, 0.11, 1.1], "900 K": [0.00085, 0.0085, 0.085, 0.82]}}, "fermi_level_below_the_valence_band_top_eV": {"300 K": [-0.18, -0.12, -0.06, 0.0], "600 K": [-0.42, -0.31, -0.19, -0.06], "900 K": [-0.67, -0.49, -0.32, -0.13]}, "conductivity_mass_in_electron_masses": {"300 K": [21, 21, 22, 24], "600 K": [36, 36, 37, 39], "900 K": [51, 51, 51, 53]}, "seebeck_mass_in_electron_masses": {"300 K": [11, 11, 11, 11], "600 K": [7.3, 7.3, 7.2, 6.8], "900 K": [5.3, 5.3, 5.3, 5.0]}, "highest_power_factor_over_relaxation_time_1e10_W_per_m_K2_s": {"300 K": 5.4, "600 K": 4.3, "900 K": 3.4}, "doping_at_that_power_factor_per_cm3": {"300 K": 1e+21, "600 K": 1e+21, "900 K": 1e+21}, "seebeck_coefficient_at_that_power_factor_microvolt_per_K": {"300 K": 214, "600 K": 242, "900 K": 253}, "gap_of_these_bands_eV": 4.09}, "structure": {"cell": {"a": 5.48, "c": 8.887}, "sites": [["Ba", "1a", 0, 0, 0], ["Ba", "2d", "1/3", "2/3", 0.3592], ["Ir", "2d", "1/3", "2/3", 0.7596], ["H", "6i", 0.1867, 0.8133, 0.6528], ["H", "6i", 0.4733, 0.5267, 0.8716]], "relaxed_in": "r²SCAN", "starting_structure": "a calculated one from the Materials Project"}, "ground_state": {"method": "r²SCAN", "program": "dft", "energy_above_hull_meV_per_atom": 0, "magnetic_order": "none"}, "notes_on_the_results": {"notes": ["The holes are so heavy that they may hop rather than move in bands, which the calculation assumes.", "The bands are r²SCAN's, corrected by a fit to HSE06's own levels at 37 k-points. Near the edges the fit misses a point that is left out of it by about 3 meV, on average.", "The bands have a gap of 4.09 eV, against a gap of 3.18 eV in r²SCAN with spin–orbit coupling.", "Within 0.3 eV of their top, the valence bands have maxima at A (one valley) and at Γ (one valley, 0.06 eV lower). Valleys with a barrier of under 15 meV between them count as one. Where two bands cross, the interpolation can make the crossing look like a valley.", "The sums count the calculated bands' states within 1.2 eV of the band edges, with BoltzTraP2's limit on the Fermi function's argument (fd._FD_XMAX) set to 60. For the second set, our script finds the mean squared velocity at each energy in bins of 0.005 meV, on up to eight randomly shifted k-meshes.", "BoltzTraP2 interpolated the bands from 290 k-points that symmetry leaves distinct, and misses further points near the edges by about 1 meV. The crystal's lattice planes lie up to 8.9 Å apart, so each k-point near a band edge was put on a line of 20 across the zone, at right angles to those planes. As a check, the sums were repeated with lines of half as many, and with a Fourier series that is smoother from one line to the next, each time with other random shifts. That changes the given tables of Seebeck coefficients and conductivities by 3% or less, with a coefficient's size taken as at least 86 μV/K and at most 500.", "The highest power factor is sought among the dopings of 10¹⁷ to 10²¹ per cm³ that give the coefficient the carriers' own sign, and leave the Fermi level within 0.5 eV of the gap. At 300, 600 and 900 K it is still rising at one of those limits."]}, "run_times": {"this_property": ["r²SCAN+SOC single point with band energies, 3 runs (17 atoms, 75 k-points): from 7 s (bands at 7 k-points) to 23 s (bands at 90 k-points) on 16 vCPUs (AMD EPYC), summing to 45 s.", "Gaussian-process model of a hybrid's correction to the bands, 3 runs: 1 s each on 4 vCPUs (AMD EPYC), summing to 3 s.", "HSE06+SOC single point with band energies, 2 runs (17 atoms, 36 k-points, light settings): 1.7 min (bands at 12 k-points) and 1.9 min (bands at 18 k-points) on 16 vCPUs (AMD EPYC).", "r²SCAN+SOC single point with band energies, 2 runs (17 atoms, 75 k-points): 28 s (bands at 108 k-points) and 36 s (bands at 107 k-points) on 16 vCPUs (Intel Xeon).", "BoltzTraP2, band interpolation and Boltzmann transport, 3 runs (17 atoms, 13 bands): from 22 s (150 irreducible k-points) to 26 s (290 irreducible k-points) on 4 vCPUs (AMD EPYC), summing to 71 s.", "BoltzTraP2, band interpolation and search for valleys (17 atoms, 13 bands, 81 irreducible k-points): 2 s on 4 vCPUs (AMD EPYC).", "Together these used 92 vCPU-minutes."]}}